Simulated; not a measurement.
{"formula": "C14H16O2", "space_group": "P-1", "property": "band gap", "method": {"name": "HSE06, without phonons or spin–orbit coupling, but for the values that name the coupling", "program": "dft", "known_error": "In our tests on crystals of molecules or rare-gas atoms, HSE06's gap was 2 to 4.6 eV narrower than our G₀W₀'s and 3.8 narrower than one measured band gap, though 0.3 above one edge of absorption."}, "notes": ["Coordinates of k are in the reciprocal axes of the conventional cell."], "values": {"band_gap_eV": 5.69, "gap_type": "direct", "valence_top_at": "zone-boundary point k = (0.5, −0.5, 0)", "conduction_bottom_at": "zone-boundary point k = (0.5, −0.5, 0)", "least_direct_gap_eV": 5.69, "band_gap_with_spin_orbit_eV": 5.69}, "structure": {"cell": {"a": 6.556, "b": 7.513, "c": 11.771, "alpha": 95.19, "beta": 98.52, "gamma": 116.26}, "sites": [["C", "2i", 0.0104, 0.1873, 0.3793], ["C", "2i", 0.023, 0.9841, 0.7159], ["C", "2i", 0.0345, 0.1834, 0.1042], ["C", "2i", 0.0443, 0.5153, 0.6628], ["C", "2i", 0.1189, 0.4804, 0.7836], ["C", "2i", 0.1382, 0.9524, 0.8302], ["C", "2i", 0.1768, 0.7463, 0.6645], ["C", "2i", 0.2093, 0.536, 0.3694], ["C", "2i", 0.2356, 0.3758, 0.3928], ["C", "2i", 0.2296, 0.7073, 0.9839], ["C", "2i", 0.2661, 0.6854, 0.8636], ["C", "2i", 0.2841, 0.8509, 0.7942], ["C", "2i", 0.3731, 0.5552, 0.8282], ["C", "2i", 0.3955, 0.7419, 0.369], ["H", "2i", -0.0079, 0.1334, 0.4628], ["H", "2i", -0.002, 0.3573, 0.8187], ["H", "2i", 0.0856, 0.4298, 0.5973], ["H", "2i", 0.1401, 0.1183, 0.0744], ["H", "2i", 0.1411, 0.0135, 0.2784], ["H", "2i", 0.1391, 0.1304, 0.6968], ["H", "2i", 0.1487, 0.3331, 0.1555], ["H", "2i", 0.2495, 0.0969, 0.8884], ["H", "2i", 0.3096, 0.7845, 0.6121], ["H", "2i", 0.3627, 0.8577, 0.4142], ["H", "2i", 0.4029, 0.3776, 0.4175], ["H", "2i", 0.3997, 0.7677, 0.2791], ["H", "2i", 0.4269, 0.4843, 0.8942], ["H", "2i", 0.4658, 0.9641, 0.8056], ["H", "2i", 0.4864, 0.6061, 0.7669], ["H", "2i", 0.433, 0.2373, 0.5897], ["O", "2i", 0.0906, 0.7921, 1.0008], ["O", "2i", 0.3128, 0.6569, 0.0664]], "relaxed_in": "r²SCAN+rVV10", "starting_structure": "a measured one from the Crystallography Open Database"}, "ground_state": {"method": "r²SCAN+rVV10", "program": "dft", "energy_above_hull_meV_per_atom": 165, "band_gap_eV": 4.72, "magnetic_order": "none"}, "notes_on_the_results": {"notes": ["Spin–orbit coupling doesn't change the gap in r²SCAN on this structure, and so is taken not to change HSE06's.", "The remaining notes are on the crystal's structure and ground state.", "Its volume ends 7% smaller than in the measured structure from which it began. The calculation leaves out thermal and zero-point expansion."]}, "run_times": {"this_property": ["HSE06 single point with band energies (64 atoms, 12 k-points, bands at 6 k-points): 29 s on 16 vCPUs (Intel Xeon).", "r²SCAN single point, 2 runs (64 atoms): 10 s (24 k-points) and 21 s (90 k-points) on 16 vCPUs (Intel Xeon).", "r²SCAN single point with band energies, 2 runs (64 atoms, 24 k-points): 18 s (bands at 24 k-points) and 22 s (bands at 87 k-points) on 16 vCPUs (Intel Xeon).", "r²SCAN+SOC single point with band energies (64 atoms, 24 k-points, with a search for the band edges over many further k-points): 22 s on 16 vCPUs (Intel Xeon).", "Together these used 33 vCPU-minutes.", "Of these, the runs added for a study of the band edges with spin–orbit coupling (methods run: r²SCAN, r²SCAN+SOC) used 25 vCPU-minutes.", "A calculation may also rest on runs that weren't added for it."]}}